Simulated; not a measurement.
{"formula": "Ba2CaBi2CuF14", "space_group": "C2/c", "property": "Bader charges", "method": {"name": "r²SCAN+U (U = 3 eV on Cu), with Bader's analysis of the density", "program": "our DFT code", "known_error": "In our tests on over 100 crystals, our DFT code's and VASP's mean charges of an element differed by 0.01 e in the median, and by about 0.3 e at most, in perchlorates, where our DFT code's match a calculation with all the electrons."}, "notes": ["A Bader charge is not an oxidation state: in a salt it's usually smaller, and in an alloy it also counts how the atoms share the space.", "Our own script averages the atoms' charges, and gives any maximum of the density on a bond between two like atoms of a non-metal or metalloid to those atoms.", "The values leave out spin–orbit coupling.", "The remaining notes are on the crystal's structure and ground state.", "In our tests on five chlorides and bromides, the gap in r²SCAN with a U was up to 1.5 eV too narrow. We have tested no fluoride, whose gap may be several eV too narrow.", "r²SCAN+U can choose the wrong magnetic order, or give one to a crystal that really has none.", "Where Cu is beyond divalent, the gap and the moments can be false: r²SCAN with a U gave both to LaCuO₃, whose films are paramagnetic metals (Wang et al., arXiv:2504.07369, 2025)."], "caution": "The crystal's structure or ground state is in some doubt; see the notes after the results.", "values": {"mean_charges_e": {"Ba": 1.76, "Ca": 1.7, "Bi": 2.23, "Cu": 1.43, "F": -0.79}, "mean_basin_volumes_Å3": {"Ba": 24.7, "Ca": 11.4, "Bi": 16.5, "Cu": 9.4, "F": 14.9}}, "structure": {"cell": {"a": 13.957, "b": 5.417, "c": 16.542, "beta": 91.65}, "sites": [["Ba", "8f", 0.1884, 0.4192, 0.3832], ["Ca", "4e", 0, 0.968, 0.25], ["Bi", "8f", 0.0984, 0.4786, 0.1209], ["Cu", "4a", 0, 0, 0], ["F", "8f", 0.0204, 0.1214, 0.3877], ["F", "8f", 0.0362, 0.3589, 0.8274], ["F", "8f", 0.0705, 0.2934, 0.9844], ["F", "8f", 0.1172, 0.2648, 0.2378], ["F", "8f", 0.1425, 0.215, 0.5301], ["F", "8f", 0.1506, 0.2161, 0.6961], ["F", "8f", 0.2461, 0.1016, 0.8886]], "relaxed_in": "r²SCAN+U (U = 3 eV on Cu)", "starting_structure": "a calculated one from the Alexandria database"}, "ground_state": {"method": "r²SCAN+U", "program": "our DFT code", "energy_above_hull_meV_per_atom": 54, "magnetic_order": "ferromagnetic", "kind_of_order_is_decided_in_this_method": false}, "notes_on_the_results": {"notes": ["The remaining notes are on the crystal's structure and ground state.", "The magnetic order is undecided, since the lowest states are too close to rank with confidence."]}, "run_times": {"this_property": ["Our DFT code, r²SCAN+U single point with Bader charges (40 atoms, 80 k-points, spin-polarised): 2.4 min on 16 vCPUs (AMD EPYC)."]}}